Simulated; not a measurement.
{"what": "Modifying a surface, as before an etch: added O, on bare GaAs(110)", "coverage": "36 O atoms in the cell, which is 26.6 per nm², or 6 for each (1×1) cell of the unreconstructed face", "series": "The coverage changes, through 1, 3, 6, 12, 18, 24 and 36 in the cell.", "method": "Plane-wave PAW DFT in our DFT code, with a smooth cutoff centred on 570 eV, a Γ-centred 3×3 mesh, a dipole correction, and Gaussian smearing of 0.02 eV, extrapolated to zero. Slabs and gases were relaxed in r²SCAN+rVV10. RPBE, rev-vdW-DF2 and HSE06 are single points on the r²SCAN+rVV10 structures and lattice, and of those only rev-vdW-DF2 has dispersion. The cell keeps the untreated lattice, so a modified layer can be strained. Energies have no zero-point, thermal or spin–orbit terms, and none is a barrier. Each slab's energy had a search for lower electronic states, spin-polarised ones included (a lighter one in HSE06). Each gas is the lowest of a few shapes, in each functional's own lowest spin, which needn't be the measured ground state.", "starting_surface": "Ga₃₀As₃₀, over 135.3 Å². The slab was cut from the bulk crystal, with 5 atomic layers and a bare, relaxed back. The lowest 2 are held.", "search": "Basin hopping with short anneals, on the learned potentials PET-MAD-XS and PET-MAD-S (1.6), which have no spin, tried 20,070 structures, with the added atoms on the surface, in its bonds and beneath it. From the lowest, 200 more were tried on another learned potential. The lowest structures on like materials were also tried here, first on a learned potential. The surface's own atoms could move, but none was added or lost. A structure didn't count if a molecule had come off, if two like added atoms had bonded, if one lay among the held atoms, or if it stood over 6 Å above the starting top. DFT calculated 19 of them and relaxed 3, with PET-MAD-S choosing the optimiser's steps. The lowest in this cell needn't be the real surface's form, nor one that it can reach.", "known_errors": "This kind's check against measurements passed for structures, and missed for energies and levels. In r²SCAN+rVV10, 25 bond lengths of adatoms on metals, Si and Ge were off by a mean 1.3% (0.03 Å), and the commonest site was right in all 30 layers, though for I on Ni(100) the lowest structure was a rebuilt one, and not the measured overlayer. It overbound H, O, Cl and I on metals by a mean 12% of the bond to the free atom (0.41 eV in 14 cases, against a mark of 8%), and by 28% in the four with a halogen. On those 14, rev-vdW-DF2 erred by 12% and RPBE by 5%. They take the lowest calculated coverage, which can be below the measured one. In r²SCAN+rVV10, eight changes of a work function, ionisation energy or electron affinity were off by a mean 38% (0.51 eV, against a mark of 25%), and 11 of 12 measured signs were right. The largest error was 87% (2.6 eV), for O on diamond, where the search found a rebuilt layer that the real surface needn't have. No binding energy was checked on a semiconductor. Against nine measured enthalpies of reactions among main-group gases, the bare electronic energies were off by a mean 2% (0.16 eV) in r²SCAN+rVV10, 8% in RPBE, 5% in rev-vdW-DF2 and 2% in HSE06. Against four of tungsten's fluorides, which also lack spin–orbit coupling, r²SCAN+rVV10 overbound by a mean 7% (0.9 eV). Removal energies haven't been checked against measurements, and aren't etch rates. They can jump by several eV between coverages, with how well the hole heals. Of about 1,600 whose remaining atoms another calculation also reached, a fifth were over 10% lower with the rest in its lowest known form. RPBE's removal energies can be far below the others'. In one test each on Si, TiN and HfO₂, relaxing the slabs in RPBE at its own volume raised them by 1, 5 and 19% (up to 0.65 eV), which closed under a fifth of that difference. A second search, twice as hard and from another seed, ended over 0.05 eV a cell above or below the first in 3 of 78 plain overlayers, and in 33 of 76 rebuilt layers. Those 33 differed by a median 3% of the mean reaction energy (0.04 eV), and four by over 10%. On the same structures and one k-point, VASP differed from our DFT code by a mean 0.7% in both 173 reaction energies (0.01 eV) and 100 removal energies (0.03 eV). Lower structures can still have been missed. A rebuilt layer's shift of levels depends on the structure that its search ended in, which all the methods share. In 76 such layers a second search moved it by a mean 22% (0.24 eV) in r²SCAN+rVV10, and by up to 2 eV, with a change of sign. It moved 78 plain overlayers' shifts by a mean 4%, and seven of those by 0.05 to 0.5 eV.", "lowest_structure_in_r²SCAN+rVV10": "Back bonds broken in the cell: 45. Added atoms that lie beneath a neighbour: 21. Atoms other than H, N, O, S and halogens that lie over 1.2 Å from the starting places that they best match: 12 As (up to 3.2 Å; 4 lifted by over 1.5 Å, and at most 2.8) and 9 Ga (up to 3.6 Å; 7 lifted by over 1.5 Å, and at most 2.6). With so many moved, another matching of the atoms could give far fewer broken and new bonds. New bonds among the surface's own atoms: 2 As–As.", "reaction_energies_eV (negative is downhill)": [{"reaction": "1/2 O₂(g) → O(surface)", "mean_from_the_starting_surface": {"r²SCAN+rVV10": -2.46, "RPBE": -1.96, "rev-vdW-DF2": -2.36, "HSE06": -2.24}, "methods_on_its_sign": "they agree", "mean_from_24_to_36_in_the_cell": {"r²SCAN+rVV10": -2.39, "RPBE": -1.92, "rev-vdW-DF2": -2.33, "HSE06": -2.19}}, {"reaction": "O(g) → O(surface)", "mean_from_the_starting_surface": {"r²SCAN+rVV10": -5.29, "RPBE": -4.85, "rev-vdW-DF2": -5.44, "HSE06": -4.95}, "methods_on_its_sign": "they agree"}, {"reaction": "H₂O(g) → O(surface) + H₂(g)", "mean_from_the_starting_surface": {"r²SCAN+rVV10": 0.03, "RPBE": 0.4, "rev-vdW-DF2": 0.06, "HSE06": 0.38}, "methods_on_its_sign": "too near zero to tell"}], "taking_off_an_atom": {"about": "The energy to take one atom of the surface into the gas, alone or with ligands from within 5 Å. PET-MAD-S ranked up to 12 unlike atoms that have enough within that reach, mostly with only their own and the nearest others, and DFT relaxed what the easiest of those left behind. That had no further search, so each value is an upper bound on its reaction's energy in this cell. A lone atom was taken from a modified site. Bonds and moves are net changes, since a like atom can drop into the hole. Only these products were tried.", "from_this_surface": [{"leaves_as": "Ga(g)", "its_unpaired_electrons_in_r²SCAN+rVV10": 1, "energy_eV": {"r²SCAN+rVV10": 6.98, "RPBE": 5.98, "rev-vdW-DF2": 6.67, "HSE06": 6.51}, "methods_on_the_sign": "they agree", "bonds_cut": {"Ga–O": 4}, "net_bonds_gained_by_the_rest": {"As–O": 1, "Ga–O": 1}, "atoms_tried": 9, "largest_move_of_the_rest_Å": 1.66}, {"leaves_as": "GaO(g)", "its_unpaired_electrons_in_r²SCAN+rVV10": 1, "energy_eV": {"r²SCAN+rVV10": 6.06, "RPBE": 4.21, "rev-vdW-DF2": 5.29, "HSE06": 5.48}, "methods_on_the_sign": "they agree", "bonds_cut": {"Ga–O": 3, "As–O": 1}, "net_bonds_gained_by_the_rest": {"Ga–O": -1, "As–O": 1}, "its_ligands": "It had 1 of its 1 ligand already.", "atoms_tried": 9, "largest_move_of_the_rest_Å": 5.28}, {"leaves_as": "AsO(g)", "its_unpaired_electrons_in_r²SCAN+rVV10": 1, "energy_eV": {"r²SCAN+rVV10": 4.88, "RPBE": 3.43, "rev-vdW-DF2": 4.5, "HSE06": 4.4}, "methods_on_the_sign": "they agree", "bonds_cut": {"As–O": 2, "Ga–O": 1}, "net_bonds_gained_by_the_rest": {"Ga–O": 2, "As–O": 1, "As–As": -1}, "its_ligands": "It had 1 of its 1 ligand already.", "atoms_tried": 6, "largest_move_of_the_rest_Å": 1.05}], "from_the_starting_surface": [{"leaves_as": "Ga(g)", "its_unpaired_electrons_in_r²SCAN+rVV10": 1, "energy_eV": {"r²SCAN+rVV10": 5.01, "RPBE": 3.89, "rev-vdW-DF2": 4.36, "HSE06": 4.7}, "methods_on_the_sign": "they agree", "bonds_cut": {"As–Ga": 3}, "net_bonds_gained_by_the_rest": {"As–As": 1}, "atoms_tried": 2, "largest_move_of_the_rest_Å": 1.27}]}, "the_modified_layer": {"about": "All in r²SCAN+rVV10, as means over each group. For the surface's own atoms, two numbers are the values before and after the modification. Bonds are judged by distance. A back bond joins two of the starting surface's atoms, other than H and terminal groups, and counts as broken once it's 25% longer or another atom has gone into it. ICOHP (more negative for a stronger covalent bond, and not a bond energy) and the bond order ICOBI come from our DFT code's own, still provisional projection, and compare only between bonds of the same elements. Bader's charges are left out where their basins are in doubt. Löwdin's depend on the projection, and show only trends.", "added_atoms": [{"atoms": "11 O, bonded to 1 As and 1 Ga, with at least one of those over 0.6 Å above it", "height_over_those_Å": -0.21, "Bader_charge_e": -1.26, "Löwdin_charge_e": -0.73, "O–As": {"length_Å": 1.763, "range_Å": [1.74, 1.79], "ICOHP_eV": -7.48, "ICOBI": 0.87}, "O–Ga": {"length_Å": 1.825, "range_Å": [1.77, 1.87], "ICOHP_eV": -6.61, "ICOBI": 0.69}}, {"atoms": "9 O, bonded to 1 As and 1 Ga", "height_over_those_Å": 0.65, "Bader_charge_e": -1.25, "Löwdin_charge_e": -0.72, "O–As": {"length_Å": 1.741, "range_Å": [1.71, 1.78], "ICOHP_eV": -7.98, "ICOBI": 0.9}, "O–Ga": {"length_Å": 1.832, "range_Å": [1.81, 1.89], "ICOHP_eV": -6.52, "ICOBI": 0.66}}, {"atoms": "8 O, bonded to 1 As and 2 Ga, with at least one of those over 0.6 Å above it", "height_over_those_Å": -0.08, "Bader_charge_e": -1.28, "Löwdin_charge_e": -0.7, "O–As": {"length_Å": 1.876, "range_Å": [1.84, 1.96], "ICOHP_eV": -5.61, "ICOBI": 0.68}, "O–Ga": {"length_Å": 1.952, "range_Å": [1.85, 2.19], "ICOHP_eV": -4.85, "ICOBI": 0.51}}, {"atoms": "2 O, bonded to 1 As and 2 Ga", "height_over_those_Å": 0.24, "Bader_charge_e": -1.27, "Löwdin_charge_e": -0.7, "O–Ga": {"length_Å": 1.93, "range_Å": [1.9, 1.96], "ICOHP_eV": -5.18, "ICOBI": 0.54}, "O–As": {"length_Å": 1.896, "ICOHP_eV": -5.21, "ICOBI": 0.65}}, {"atoms": "2 O, bonded to 3 Ga", "height_over_those_Å": 0.29, "Bader_charge_e": -1.3, "Löwdin_charge_e": -0.72, "O–Ga": {"length_Å": 1.898, "range_Å": [1.81, 2.06], "ICOHP_eV": -5.52, "ICOBI": 0.58}}, {"atoms": "1 O, bonded to 2 As and 1 Ga, with at least one of those over 0.6 Å above it", "height_over_those_Å": 0.01, "Bader_charge_e": -1.24, "Löwdin_charge_e": -0.68, "O–As": {"length_Å": 1.932, "range_Å": [1.86, 2.0], "ICOHP_eV": -5.02, "ICOBI": 0.62}, "O–Ga": {"length_Å": 1.998, "ICOHP_eV": -4.61, "ICOBI": 0.46}}, {"atoms": "1 O, bonded to 3 Ga, with at least one of those over 0.6 Å above it", "height_over_those_Å": -0.09, "Bader_charge_e": -1.32, "Löwdin_charge_e": -0.73, "O–Ga": {"length_Å": 1.889, "ICOHP_eV": -5.32, "ICOBI": 0.56}}, {"atoms": "1 O, bonded to 2 Ga", "height_over_those_Å": 0.65, "Bader_charge_e": -1.24, "Löwdin_charge_e": -0.74, "O–Ga": {"length_Å": 1.757, "ICOHP_eV": -7.58, "ICOBI": 0.83}}, {"atoms": "1 O, bonded to 2 As", "height_over_those_Å": 0.91, "Bader_charge_e": -1.21, "Löwdin_charge_e": -0.7, "O–As": {"length_Å": 1.805, "range_Å": [1.78, 1.83], "ICOHP_eV": -6.9, "ICOBI": 0.78}}], "lowest_and_highest_added_atom_over_the_starting_top_Å": [-3.11, 2.62], "mean_distance_to_the_nearest_like_added_atom_Å": {"O": 2.65}, "the_surface's_atoms": [{"atoms": "2 As, bonded to 2 O of the added atoms", "rise_Å": -0.08, "Bader_charge_e": [-0.76, 1.45], "change_of_Löwdin_charge_e": 1.09, "back_bonds_an_atom": {"before": 4.0, "kept": 0.0, "broken": 4.0, "new": {"As": 1.0}}}, {"atoms": "6 As, bonded to 3 O of the added atoms", "rise_Å": 0.31, "Bader_charge_e": [-0.71, 1.79], "change_of_Löwdin_charge_e": 1.37, "back_bonds_an_atom": {"before": 3.7, "kept": 0.0, "broken": 3.7}}, {"atoms": "4 lifted As, bonded to 3 O of the added atoms", "rise_Å": 2.46, "Bader_charge_e": [-0.63, 1.82], "change_of_Löwdin_charge_e": 1.44, "back_bonds_an_atom": {"before": 3.0, "kept": 0.0, "broken": 3.0}}, {"atoms": "6 Ga, bonded to 1 O of the added atoms", "rise_Å": -0.02, "Bader_charge_e": [0.73, 1.03], "change_of_Löwdin_charge_e": 0.26, "back_bonds_an_atom": {"before": 4.0, "kept": 3.0, "broken": 1.0}, "kept_back_bonds": {"to": "As", "length_Å": [2.458, 2.471], "ICOHP_eV": [-4.91, -4.87], "ICOBI": [0.809, 0.79]}}, {"atoms": "3 Ga, bonded to 3 O of the added atoms", "rise_Å": 0.01, "Bader_charge_e": [0.73, 1.58], "change_of_Löwdin_charge_e": 0.73, "back_bonds_an_atom": {"before": 4.0, "kept": 1.0, "broken": 3.0}, "kept_back_bonds": {"to": "As", "length_Å": [2.475, 2.427], "ICOHP_eV": [-4.76, -5.54], "ICOBI": [0.775, 0.852]}}, {"atoms": "1 Ga, bonded to 4 O of the added atoms", "rise_Å": 1.1, "Bader_charge_e": [0.68, 1.98], "change_of_Löwdin_charge_e": 0.89, "back_bonds_an_atom": {"before": 3.0, "kept": 0.0, "broken": 3.0}}, {"atoms": "7 lifted Ga, bonded to 4 O of the added atoms", "rise_Å": 2.3, "Bader_charge_e": [0.7, 1.97], "change_of_Löwdin_charge_e": 0.92, "back_bonds_an_atom": {"before": 3.4, "kept": 0.0, "broken": 3.4}}, {"atoms": "1 Ga, bonded to 5 O of the added atoms", "rise_Å": 1.27, "Bader_charge_e": [0.68, 1.98], "change_of_Löwdin_charge_e": 0.85, "back_bonds_an_atom": {"before": 3.0, "kept": 0.0, "broken": 3.0}}], "broken_back_bonds_in_the_cell": 45}, "levels_eV": {"about": "The edges are the highest filled and lowest empty levels on the mesh, from the vacuum over the top face. The whole slab's are often states of its untreated back, so the upper half's take only levels with a third or more of their weight above about the starting slab's middle, and can jump by 1 eV or more as a level crosses that share. They are a thin slab's, which may be surface states, and aren't the bulk's ionisation energy or electron affinity.", "edges": {"r²SCAN+rVV10": {"before": {"whole_slab": [-5.17, -4.08], "upper_half": [-5.17, -4.08]}, "after": {"whole_slab": [-5.23, -3.92], "upper_half": [-5.43, -3.65]}}, "HSE06": {"before": {"whole_slab": [-5.33, -3.91], "upper_half": [-5.33, -3.91]}, "after": {"whole_slab": [-5.42, -3.75], "upper_half": [-5.65, -3.42]}}}, "rise_of_the_vacuum_level_over_the_held_atoms'_potential": {"r²SCAN+rVV10": -0.06, "RPBE": -0.05, "rev-vdW-DF2": -0.01, "HSE06": -0.03}}, "other_structures": {"others_that_r²SCAN+rVV10_relaxed_to_within_0.01_to_0.2_eV_a_cell": 0}, "structure": {"about": "Relaxed in r²SCAN+rVV10, in Cartesian Å, and without its 24 deepest atoms.", "cell": [[11.98, 0.0, 0.0], [0.0, 11.295, 0.0], [0.0, 0.0, 28.0]], "added": ["O 4.86 4.85 13.08", "O 7.45 5.30 13.06", "O 10.41 0.59 12.90", "O 10.04 5.05 12.61", "O 3.57 7.34 12.58", "O 1.63 5.56 12.57", "O 11.33 7.17 12.51", "O 2.80 2.92 12.28", "O 11.93 3.11 11.90", "O 8.68 2.50 11.79", "O 8.98 7.53 11.67", "O 5.95 6.92 11.47", "O 8.42 10.92 11.31", "O 1.49 7.98 11.23", "O 0.92 0.66 11.22", "O 5.77 1.15 11.13", "O 11.10 9.89 11.10", "O 3.80 5.35 10.46", "O 8.11 5.18 10.30", "O 11.73 5.58 10.29", "O 4.08 10.56 10.29", "O 10.63 1.07 10.02", "O 3.27 1.75 9.69", "O 1.37 3.46 9.46", "O 9.95 3.56 9.42", "O 5.64 3.54 9.35", "O 3.96 8.07 9.33", "O 7.91 1.70 9.10", "O 11.28 7.81 9.08", "O 7.70 7.69 8.97", "O 3.67 4.38 7.79", "O 11.92 4.79 7.70", "O 8.00 4.36 7.68", "O 4.02 10.07 7.63", "O 7.69 9.86 7.47", "O 11.86 9.68 7.35"], "others": ["As 5.93 6.17 13.28", "As 9.69 6.83 13.11", "As 1.84 7.44 12.87", "As 9.67 10.40 12.40", "Ga 3.30 4.59 12.20", "Ga 11.87 4.96 12.00", "Ga 8.44 4.29 11.93", "Ga 10.53 1.97 11.73", "Ga 1.66 2.34 11.06", "Ga 7.58 1.20 10.89", "Ga 4.15 7.22 10.87", "Ga 11.65 7.98 10.84", "Ga 7.59 6.98 10.62", "As 0.02 11.12 10.03", "As 4.83 0.77 9.68", "As 3.10 9.61 9.07", "As 0.96 5.27 9.04", "As 4.87 5.05 9.00", "As 9.30 5.04 8.86", "Ga 9.73 1.93 8.60", "Ga 2.65 2.78 8.25", "As 6.52 8.83 8.24", "Ga 6.82 2.85 8.10", "As 10.41 8.93 8.04", "As 1.96 7.34 6.38", "As 1.97 1.44 6.32", "As 9.94 1.28 6.31", "As 5.91 7.11 6.29", "Ga 11.94 11.16 6.28", "Ga 3.93 11.27 6.26", "As 5.98 1.49 6.25", "Ga 7.86 11.21 6.23", "As 9.96 7.13 6.22", "Ga 7.90 5.71 6.20", "Ga 3.74 5.75 6.17", "Ga 0.08 5.84 6.15"]}, "beyond_DFT": {"method": "The RPA is exact exchange and the random-phase approximation's correlation on PBEsol's orbitals, in our DFT code, as single points without spin on the r²SCAN+rVV10 structures, and rSE adds renormalised single excitations. The slabs have one shifted k-point, or 2×2 where that needed a large correction, and 10 Å or more of vacuum, and the response a cutoff of 200 eV, with our DFT code's own corrections for the mesh and that cutoff. A 2×2 mesh moved three such energies by at most 2%, and six with large corrections by 1 to 22% (about 0.02 eV at most). 400 eV moved three on Si(100) by about 1%. These values haven't been checked against measurements.", "k_mesh": "1×1", "reaction": "H₂O(g) → O(surface) + H₂(g)", "mean_from_the_starting_surface_eV": {"RPA": 0.05, "RPA+rSE": -0.28}}, "run_times": ["r²SCAN+rVV10 relaxation of the starting surface in our DFT code, with other functionals' single points (60 atoms): 781 s on 16 vCPUs (AMD EPYC).", "r²SCAN+rVV10 relaxations of a gas in our DFT code, with other functionals' single points, 7 runs (1 to 3 atoms): 29 to 1,024 s each on 8 vCPUs (AMD EPYC, Intel Xeon).", "relaxations with the treatment undone, on the learned potential PET-MAD-S (1.6): 18 s on 16 vCPUs (AMD EPYC).", "r²SCAN+rVV10 relaxations of the surfaces that products leave behind, in our DFT code, with other functionals' single points, 2 runs (59 to 95 atoms): 2,454 to 33,434 s each on 16 vCPUs (AMD EPYC, Intel Xeon).", "HSE06 single points in our DFT code, from r²SCAN+rVV10's states (60 atoms): 89 s on one H200.", "basin hopping on the learned potentials PET-MAD-XS and PET-MAD-S (1.6), 2 runs (96 atoms): 1,790 to 2,096 s each on 16 vCPUs (AMD EPYC).", "random changes to structures, with no calculation: 6 s on 4 vCPUs (Intel Xeon).", "relaxations with a learned potential, and not DFT, 2 runs (96 atoms): 2 to 19 s each on one shared H100.", "r²SCAN+rVV10 relaxations of a coverage's candidates in our DFT code, with other functionals' single points (96 atoms): 3,261 s on 16 vCPUs (AMD EPYC).", "HSE06 single points in our DFT code, from r²SCAN+rVV10's states (96 atoms): 200 s on one H100.", "the RPA on PBEsol's orbitals, in our DFT code, 4 runs (2 to 96 atoms): 11 to 69 s each on one H100."]}